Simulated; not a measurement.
{"formula": "Hf2GaAl", "space_group": "P2_1/m", "property": "relaxed structure and formation energy", "method": {"name": "r²SCAN", "program": "dft", "known_error": "On alloys and other crystals with few anions or none in our tests, it missed measured formation enthalpies by 0.05 eV per atom and volumes by 1.5% on average. Its competing phases and elements may have used any of our builds. Put on one zero, their energies agreed within 0.13 meV per atom in nine of ten, but about one magnetic run in fifty ended in another state."}, "notes": ["A learned potential took the relaxation's first steps, and DFT finished it. No distortion of lower symmetry was looked for, except any that an order of spins or orbitals brings, so the crystal may be unstable against one.", "The values with spin–orbit coupling rest on a further run, with no atom moved. All the others leave it out.", "The hull is built from a list of measured and predicted phases of these elements, in the same method. Most of those were relaxed by a learned potential and then loosely by DFT, which in a few left the potential's cell as it was.", "In our tests the cohesive energies of 22 transition metals missed by 0.4 eV per atom on average, and a compound carries its elements' errors in proportion.", "The states at the Fermi level are averaged over about 0.1 eV.", "A label such as Hf1 counts that element's sites, in the structure's order.", "The formation energy is relative to hcp Hf, α-Ga and fcc Al.", "Our list of phases has no other structure of this formula, so none was compared."], "values": {"formation_energy_eV_per_atom": -0.5, "energy_above_hull_meV_per_atom": 39, "cohesive_energy_eV_per_atom": 5.29, "band_gap_eV": 0.0, "states_at_fermi_level_per_eV_per_atom": 0.52, "unenhanced_sommerfeld_coefficient_mJ_per_K2_per_mol_of_atoms": 1.22, "density_g_per_cm3": 10.19, "volume_Å3_per_atom": 18.49, "magnetic_order": "none", "formation_energy_with_spin_orbit_eV_per_atom": -0.501, "band_gap_with_spin_orbit_eV": 0.0, "states_at_fermi_level_with_spin_orbit_per_eV_per_atom": 0.52, "dimensions_of_bonding": 3, "is_polar": false, "nearest_neighbours_Å": {"Ga–Al": 2.58, "Hf–Ga": 2.82}, "neighbours": {"Hf1": "3 Ga (2 at 2.83 and 1 at 3.01 Å), 4 Al (2 at 2.84, 1 at 2.85 and 1 at 3.00 Å) and 6 Hf (4 at 3.27, 1 at 3.32 and 1 at 3.35 Å)", "Hf2": "4 Ga (2 at 2.82, 1 at 2.85 and 1 at 3.00 Å), 3 Al (2 at 2.83 and 1 at 2.99 Å) and 6 Hf at 3.26 to 3.35 Å", "Ga": "4 Al (2 at 2.58, 1 at 3.33 and 1 at 3.35 Å) and 7 Hf at 2.82 to 3.01 Å", "Al": "4 Ga (2 at 2.58, 1 at 3.33 and 1 at 3.35 Å) and 7 Hf at 2.83 to 3.00 Å"}, "lowest_mixture_of_other_formulas": [{"formula": "HfGa", "space_group": "I4_1/amd", "share_of_atoms": 0.5, "formation_energy_eV_per_atom": -0.604, "structure_is_by_analogy": true}, {"formula": "Hf6Al7", "space_group": "R-3m", "share_of_atoms": 0.325, "formation_energy_eV_per_atom": -0.489, "structure_is_from": "Alexandria"}, {"formula": "Hf4Al3", "space_group": "P6/mmm", "share_of_atoms": 0.175, "formation_energy_eV_per_atom": -0.446, "structure_is_from": "the Materials Project"}], "energy_above_that_mixture_meV_per_atom": 39}, "structure": {"cell": {"a": 5.597, "b": 4.149, "c": 6.671, "beta": 107.28}, "sites": [["Hf", "2e", 0.1771, 0.25, 0.4186], ["Hf", "2e", 0.1773, 0.25, 0.9204], ["Ga", "2e", 0.6441, 0.25, 0.7866], ["Al", "2e", 0.6433, 0.25, 0.2849]], "relaxed_in": "r²SCAN", "before_relaxation": {"source": "a calculated one from the Alexandria database", "space_group": "P2_1/m", "cell": {"a": 5.65, "b": 4.209, "c": 6.602, "beta": 106.97}, "sites": [["Hf", "2e", 0.174, 0.25, 0.4181], ["Hf", "2e", 0.1751, 0.25, 0.9191], ["Ga", "2e", 0.6443, 0.25, 0.7864], ["Al", "2e", 0.643, 0.25, 0.2852]]}}, "notes_on_the_results": {"notes": ["The HfGa in the mixture lies 29 meV per atom below a measured form, which is in space group Pbcm (COD 1522450).", "No lower state came from starting with parallel spins."]}, "run_times": {"relaxation_and_ground_state": ["The learned potential PET-MAD, first guess at the structure, which DFT may not use (8 atoms): 13 s on 4 vCPUs (AMD EPYC).", "r²SCAN single point, 4 runs (8 atoms): from 19 s (64 k-points, spin-polarised) to 32 s (240 k-points, spin-polarised, light settings) on 4 vCPUs (Intel Xeon), summing to 1.7 min.", "r²SCAN single point (8 atoms, 588 k-points): 9 s on 16 vCPUs (AMD EPYC).", "r²SCAN relaxation, 2 runs (8 atoms, 5 steps): 15 s (240 k-points) and 19 s (588 k-points) on 16 vCPUs.", "r²SCAN single point with band energies (8 atoms, 294 k-points, bands at 420 k-points): 14 s on 16 vCPUs (AMD EPYC).", "r²SCAN single point with density of states (8 atoms, 150 k-points, 1,200-point k-mesh for the density of states): 9 s on 16 vCPUs (AMD EPYC).", "r²SCAN+SOC single point with density of states (8 atoms, 150 k-points, 1,200-point k-mesh for the density of states): 43 s on 16 vCPUs (AMD EPYC).", "Together these used 37 vCPU-minutes."]}}